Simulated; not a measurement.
{"formula": "Fe2TiV3(PO4)6", "space_group": "P1", "property": "Bader charges", "method": {"name": "r²SCAN+U (U = 2.5 eV on Fe, 1.4 eV on Ti and 1 eV on V), with Bader's analysis of the density", "program": "our DFT code", "known_error": "In our tests on over 100 crystals, our DFT code's and VASP's mean charges of an element differed by 0.01 e in the median, and by about 0.3 e at most, in perchlorates, where our DFT code's match a calculation with all the electrons."}, "notes": ["Sites are numbered by element in the order of the structure's list, and are given only where an element's atoms differ by 0.05 e or more.", "A Bader charge is not an oxidation state: in a salt it's usually smaller, and in an alloy it also counts how the atoms share the space.", "Our own script averages the atoms' charges, and gives any maximum of the density on a bond between two like atoms of a non-metal or metalloid to those atoms.", "The remaining notes are on the crystal's structure and ground state.", "In our tests on oxides, the gap in r²SCAN with a U missed measured ones by 0.5 eV on average, and was about as often too wide as too narrow.", "r²SCAN+U can choose the wrong magnetic order, or give one to a crystal that really has none.", "With a U, an order of the d orbitals can distort a crystal far more than it really does."], "caution": "The crystal's structure or ground state is in some doubt; see the notes after the results.", "structure": {"cell": {"a": 8.423, "b": 8.449, "c": 8.529, "alpha": 60.46, "beta": 60.75, "gamma": 60.87}, "sites": [["Fe", "1a", 0, 0, 0], ["Fe", "1a", 0.4984, 0.5009, 0.4985], ["Ti", "1a", 0.8538, 0.8573, 0.8534], ["V", "1a", 0.1444, 0.144, 0.1429], ["V", "1a", 0.3554, 0.3608, 0.3597], ["V", "1a", 0.6403, 0.6399, 0.6392], ["P", "1a", 0.0406, 0.4558, 0.7513], ["P", "1a", 0.2489, 0.9609, 0.5412], ["P", "1a", 0.4537, 0.7503, 0.041], ["P", "1a", 0.5402, 0.2506, 0.9582], ["P", "1a", 0.7494, 0.0417, 0.4535], ["P", "1a", 0.9575, 0.5421, 0.2484], ["O", "1a", 0.006, 0.3842, 0.1761], ["O", "1a", 0.059, 0.2581, 0.9147], ["O", "1a", 0.0842, 0.9415, 0.7359], ["O", "1a", 0.112, 0.5055, 0.3157], ["O", "1a", 0.1796, 0.0094, 0.3815], ["O", "1a", 0.2373, 0.4485, 0.5937], ["O", "1a", 0.256, 0.9121, 0.0677], ["O", "1a", 0.3116, 0.1169, 0.5096], ["O", "1a", 0.3808, 0.1792, 0.0005], ["O", "1a", 0.4076, 0.7641, 0.5526], ["O", "1a", 0.4462, 0.5876, 0.2354], ["O", "1a", 0.4889, 0.6951, 0.882], ["O", "1a", 0.5011, 0.3086, 0.1166], ["O", "1a", 0.5485, 0.4124, 0.7634], ["O", "1a", 0.5903, 0.2374, 0.4433], ["O", "1a", 0.6148, 0.8195, 0.9963], ["O", "1a", 0.6913, 0.883, 0.4845], ["O", "1a", 0.7388, 0.0897, 0.9339], ["O", "1a", 0.7601, 0.5503, 0.4055], ["O", "1a", 0.8159, 0.9905, 0.6169], ["O", "1a", 0.8842, 0.4915, 0.6875], ["O", "1a", 0.9155, 0.0634, 0.2603], ["O", "1a", 0.9413, 0.7407, 0.0857], ["O", "1a", 0.9901, 0.6162, 0.8214]], "relaxed_in": "r²SCAN+U (U = 2.5 eV on Fe, 1.4 eV on Ti and 1 eV on V)", "starting_structure": "a calculated one from the Materials Project"}, "values": {"mean_charges_e": {"Fe": 1.58, "Ti": 2.48, "V": 2.16, "P": 3.9, "O": -1.48}, "charges_of_unlike_sites_e": {"V1": 2.3, "V2": 2.1, "V3": 2.08, "O1": -1.43, "O2": -1.48, "O3": -1.49, "O4": -1.49, "O5": -1.43, "O6": -1.52, "O7": -1.47, "O8": -1.49, "O9": -1.4, "O10": -1.51, "O11": -1.5, "O12": -1.52, "O13": -1.52, "O14": -1.5, "O15": -1.51, "O16": -1.44, "O17": -1.5, "O18": -1.49, "O19": -1.52, "O20": -1.44, "O21": -1.5, "O22": -1.47, "O23": -1.5, "O24": -1.44}, "mean_basin_volumes_Å3": {"Fe": 11.1, "Ti": 6.8, "V": 7.5, "P": 2.8, "O": 15.1}}, "ground_state": {"method": "r²SCAN+U", "program": "our DFT code", "energy_above_hull_meV_per_atom": 18, "magnetic_order": "ferromagnetic", "kind_of_order_is_decided_in_this_method": false}, "notes_on_the_results": {"notes": ["The remaining notes are on the crystal's structure and ground state.", "The crystal's relaxation began in space group R3 with 36 atoms in the primitive cell, and didn't keep that symmetry.", "The magnetic order is undecided, since the lowest states are too close to rank with confidence."]}, "run_times": {"this_property": ["Our DFT code, r²SCAN+U single point with Bader charges (36 atoms, 144 k-points, spin-polarised): 7.6 min on 16 vCPUs (AMD EPYC)."]}}